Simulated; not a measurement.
{"title": "The residual resistivity of amorphous Pt2Si", "composition, at.%": {"Pt": 66.7, "Si": 33.3}, "the perfect crystal": "Pt2Si (space group I4/mmm), I4/mmm (139). ", "series": ["The residual resistivity of amorphous Pt–Si", "The residual resistivity of Pt2Si (space group I4/mmm) as it loses its order", "The residual resistivity of amorphous silicides"], "method": "The Kubo–Greenwood formula, summed by our own script on the levels and velocities of plane-wave PAW DFT in VASP 6.6.1, in r²SCAN, PBEsol and LDA, all on structures that PBEsol relaxed at 400 eV on 2×2×2 k-points. Each method has one self-consistent run on each cell, on 8 other inequivalent k-points, at 400 eV, with a Gaussian smearing of 0.1 eV and the PBE PAW datasets Si and Pt. The runs have no spin, and no moments were tried. A periodic cell conducts perfectly by itself, so each one's conductivity, as a mean over directions, was summed with an added scattering rate η of 0.1 to 0.5 eV (a Lorentzian's half width), and fitted to 1/(ρ + aη) + cη. The result is the cells' mean ρ, and the extrapolation is our own. The atoms are at rest, so it leaves out phonons, as well as grain boundaries, surfaces, spin–orbit coupling and localisation beyond the cell.", "structures found by": "Three glasses of 141 atoms in a cube were quenched on the learned potential PET-MAD-XS, which has no spin, with every mass set to 40 u. Each random packing was held at 3200 K for 4 ps, cooled to 960 K at a fixed volume, in 20 ps, and then further at zero pressure. The learned potential PET-MAD relaxed its atoms, and PBEsol then relaxed those and its volume. That is a far faster quench than any real one, and a deposited film may be less dense, differently ordered, partly crystalline or of several phases.", "our tests": "We haven't tested the size of the glass's cell, or the speed of its quench.", "lab check": "This method missed its lab check on glasses. r²SCAN (or PBEsol, for one with moments) was off by a factor of 1.5 on average, where our limit for passing is 1.35, against the measured resistivities of 14 amorphous alloys of transition metals with Si, Al or N. It was too low for 12 of them, and sevenfold too low for the richest in Si. It also put two of Ti with Si in the wrong order, among three pairs that differ only in composition. All were of two elements, only one had N, and none had Cu, Ru, Rh, Ir, B, C, O or two transition metals.", "doubts": ["Some of these results are doubtful; see the notes after them."], "results": {"r²SCAN": {"the residual resistivity, in µΩ·cm": 157, "the same from each cell alone, µΩ·cm": [131, 168, 173], "the same from η of 0.2 to 0.6 eV, µΩ·cm": 160, "states at the Fermi level, per eV and atom": 0.32, "energy over the perfect crystal, eV per atom": 0.216}, "PBEsol": {"the residual resistivity, in µΩ·cm": 159, "the same from each cell alone, µΩ·cm": [134, 170, 172], "the same from η of 0.2 to 0.6 eV, µΩ·cm": 161, "states at the Fermi level, per eV and atom": 0.34, "energy over the perfect crystal, eV per atom": 0.191}, "LDA": {"the residual resistivity, in µΩ·cm": 158, "the same from each cell alone, µΩ·cm": [134, 169, 171], "the same from η of 0.2 to 0.6 eV, µΩ·cm": 160, "states at the Fermi level, per eV and atom": 0.34, "energy over the perfect crystal, eV per atom": 0.192}}, "the methods' range, as % of their mean": 1, "each element's rough share of the states at the Fermi level within the atoms' spheres, in r²SCAN, %": {"Pt": 90, "Si": 10}, "the relaxed cells, in PBEsol": {"density, g/cm³": 15.3, "the perfect crystal's density, g/cm³": 15.2, "swelling over the perfect crystal with as many atoms, % by volume (unsure by 0.5 points or more)": -0.5, "shortest and typical distance from an atom of the first element to the nearest of the second, Å": {"Si–Si": [2.7, 3.18], "Si–Pt": [2.3, 2.36], "Pt–Pt": [2.62, 2.75]}}, "the first cell": {"vectors, Å": [[12.901, 0.0, 0.0], [0.0, 12.901, 0.0], [0.0, 0.0, 12.901]], "atoms, Å": [["Si", 6.9, 1.23, 4.64], ["Si", 1.44, 3.4, 0.61], ["Si", 9.06, 4.39, 4.89], ["Si", 12.71, 5.25, 10.9], ["Si", 10.01, 9.95, 7.13], ["Si", 3.33, 11.3, 4.31], ["Si", 7.63, 2.42, 1.88], ["Si", 1.62, 6.15, 4.6], ["Si", 6.7, 5.02, 0.97], ["Si", 1.28, 2.03, 9.54], ["Si", 4.72, 8.64, 2.3], ["Si", 9.71, 0.05, 5.29], ["Si", 9.63, 11.97, 9.87], ["Si", 0.56, 1.13, 2.89], ["Si", 10.54, 2.48, 8.04], ["Si", 11.07, 1.43, 12.59], ["Si", 9.77, 7.79, 3.18], ["Si", 7.22, 3.1, 8.21], ["Si", 0.01, 4.33, 6.81], ["Si", 10.42, 11.23, 0.89], ["Si", 0.55, 12.21, 10.79], ["Si", 3.67, 0.78, 2.49], ["Si", 7.21, 9.48, 8.83], ["Si", 9.3, 6.49, 8.8], ["Si", 0.98, 7.79, 1.35], ["Si", 3.94, 8.18, 6.8], ["Si", 1.71, 8.9, 11.75], ["Si", 4.03, 6.31, 12.12], ["Si", 3.1, 5.11, 9.37], ["Si", 0.57, 7.9, 7.89], ["Si", 7.38, 12.26, 0.46], ["Si", 5.0, 2.89, 12.28], ["Si", 11.14, 8.73, 10.83], ["Si", 5.32, 5.37, 5.8], ["Si", 3.03, 10.93, 7.83], ["Si", 3.6, 2.24, 6.46], ["Si", 3.81, 4.92, 2.71], ["Si", 11.85, 4.42, 2.36], ["Si", 0.44, 12.86, 6.29], ["Si", 3.77, 11.83, 0.04], ["Si", 9.96, 5.3, 0.2], ["Si", 8.14, 2.84, 11.0], ["Si", 7.2, 10.16, 4.37], ["Si", 4.97, 12.73, 10.0], ["Si", 12.04, 9.96, 3.95], ["Si", 7.89, 8.57, 12.44], ["Si", 6.82, 6.17, 9.84], ["Pt", 5.17, 12.13, 7.77], ["Pt", 8.83, 1.35, 9.15], ["Pt", 6.23, 8.27, 10.7], ["Pt", 2.3, 6.36, 7.2], ["Pt", 9.36, 4.13, 9.31], ["Pt", 1.46, 11.12, 12.67], ["Pt", 6.2, 5.55, 3.24], ["Pt", 5.13, 4.7, 10.77], ["Pt", 2.73, 10.68, 10.16], ["Pt", 6.89, 8.22, 3.09], ["Pt", 11.38, 2.17, 2.15], ["Pt", 4.76, 9.49, 8.56], ["Pt", 10.74, 8.52, 5.26], ["Pt", 1.31, 12.64, 8.59], ["Pt", 0.89, 10.16, 7.28], ["Pt", 11.08, 8.24, 8.42], ["Pt", 3.3, 6.89, 1.42], ["Pt", 3.74, 9.39, 0.19], ["Pt", 4.55, 11.22, 2.22], ["Pt", 1.15, 5.46, 2.18], ["Pt", 6.86, 3.7, 5.18], ["Pt", 12.75, 7.48, 12.16], ["Pt", 6.08, 0.58, 2.15], ["Pt", 2.09, 3.65, 7.78], ["Pt", 1.89, 12.15, 2.35], ["Pt", 10.46, 8.94, 0.22], ["Pt", 4.77, 9.44, 4.62], ["Pt", 7.33, 5.4, 7.62], ["Pt", 9.26, 0.44, 1.49], ["Pt", 12.74, 9.96, 1.67], ["Pt", 5.55, 0.51, 12.3], ["Pt", 3.16, 1.78, 0.42], ["Pt", 0.07, 7.81, 3.56], ["Pt", 8.78, 0.64, 11.75], ["Pt", 5.29, 3.24, 1.76], ["Pt", 3.97, 6.84, 4.22], ["Pt", 5.89, 7.22, 0.51], ["Pt", 9.27, 3.01, 0.25], ["Pt", 8.5, 8.18, 7.18], ["Pt", 10.01, 5.76, 6.71], ["Pt", 5.91, 1.6, 6.85], ["Pt", 1.06, 11.1, 4.77], ["Pt", 12.78, 1.93, 7.57], ["Pt", 0.31, 9.37, 9.84], ["Pt", 9.05, 2.1, 3.81], ["Pt", 8.62, 1.93, 6.5], ["Pt", 12.0, 5.62, 8.62], ["Pt", 11.83, 1.06, 4.66], ["Pt", 2.39, 9.31, 2.76], ["Pt", 11.44, 0.61, 10.32], ["Pt", 1.73, 5.4, 12.34], ["Pt", 8.58, 7.01, 1.17], ["Pt", 7.25, 11.72, 9.57], ["Pt", 1.52, 1.94, 5.28], ["Pt", 10.96, 3.31, 5.84], ["Pt", 2.35, 2.88, 2.78], ["Pt", 12.01, 3.19, 9.94], ["Pt", 1.42, 6.71, 9.85], ["Pt", 4.63, 1.95, 4.3], ["Pt", 10.88, 5.76, 4.06], ["Pt", 11.37, 6.7, 1.55], ["Pt", 0.58, 1.69, 11.9], ["Pt", 11.5, 11.19, 8.64], ["Pt", 6.81, 10.36, 6.64], ["Pt", 5.32, 10.78, 11.34], ["Pt", 11.98, 3.84, 12.8], ["Pt", 6.1, 7.53, 6.13], ["Pt", 8.7, 10.79, 11.82], ["Pt", 4.89, 4.02, 7.79], ["Pt", 8.86, 8.39, 10.21], ["Pt", 6.64, 10.08, 0.86], ["Pt", 3.0, 12.7, 6.22], ["Pt", 3.24, 4.35, 5.14], ["Pt", 3.6, 8.06, 10.67], ["Pt", 2.84, 0.29, 11.12], ["Pt", 8.32, 6.7, 4.75], ["Pt", 12.39, 12.72, 0.91], ["Pt", 10.79, 11.82, 3.21], ["Pt", 8.68, 4.55, 2.45], ["Pt", 11.44, 11.36, 5.88], ["Pt", 8.97, 12.01, 7.39], ["Pt", 5.56, 12.11, 4.9], ["Pt", 6.08, 2.1, 10.08], ["Pt", 8.97, 9.89, 2.47], ["Pt", 7.83, 5.05, 11.75], ["Pt", 3.65, 1.5, 8.76], ["Pt", 0.29, 4.1, 4.38], ["Pt", 10.5, 6.2, 10.97], ["Pt", 8.09, 12.24, 3.75], ["Pt", 12.63, 6.63, 6.09], ["Pt", 4.75, 6.65, 8.61], ["Pt", 11.49, 11.03, 11.53], ["Pt", 2.07, 8.51, 5.45], ["Pt", 2.81, 3.26, 10.91]]}, "notes_on_the_results": {"doubts": ["Even the perfect crystal changed its shape by 4% as it relaxed, from the one that another functional gave, and so may no longer have the named structure."]}, "run_times": ["melting and quenching, on the learned potential PET-MAD-XS, 3 runs (141 atoms): 784 to 1,141 s each on 4 vCPUs (AMD EPYC, Intel Xeon).", "relaxations with the learned potential PET-MAD, and not DFT, 4 runs (141 to 198 atoms): 32 to 68 s each on 4 vCPUs (AMD EPYC, Intel Xeon).", "PBEsol relaxation, in VASP, 8 runs (141 to 198 atoms): 354 to 2,695 s each on 32 vCPUs (AMD EPYC).", "r²SCAN single point with optical matrix elements, in VASP, 6 runs (141 to 198 atoms): 824 to 2,957 s each on 32 vCPUs (AMD EPYC, Intel Xeon).", "PBEsol single point with optical matrix elements, in VASP, 6 runs (141 to 198 atoms): 709 to 1,555 s each on 32 vCPUs (AMD EPYC, Intel Xeon).", "LDA single point with optical matrix elements, in VASP, 6 runs (141 to 198 atoms): 637 to 1,309 s each on 32 vCPUs (AMD EPYC, Intel Xeon)."]}